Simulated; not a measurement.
{"formula": "SrCa5Te6", "space_group": "C2/m", "property": "refractive index and optical absorption", "method": {"name": "r²SCAN with spin–orbit coupling, by independent particles, with the shift that would give HSE06's gap without the coupling, and without excitons, local fields or phonons", "program": "dft", "known_error": "In our tests it missed 15 measured gaps of compounds of Tl, Pb or Bi by 0.4 eV on average, mostly too low, and eight refractive indices were 4% too high."}, "notes": ["Each transition is smeared by 0.1 eV, which limits how well an onset is placed.", "The onsets share the error of HSE06's gap. In our tests on 150 semiconductors to which it gave 1 to 4 eV, HSE06 missed the measured gap by 0.3 eV on average, and was up to about 1 eV too narrow in ionic ones.", "The remaining notes are on the crystal's structure and ground state.", "The gap in r²SCAN+rVV10 is typically 20 to 30% too narrow, by our tests.", "With spin–orbit coupling a gap in r²SCAN+rVV10 is usually too narrow, so it needn't be nearer the real one than the gap without."], "caution": "Some of these results are doubtful; see the notes after them.", "values": {"refractive_index_at_long_wavelengths": 2.41, "electronic_permittivity": 5.82, "refractive_index_at_589_nm": 2.6, "birefringence_at_long_wavelengths": 0.0, "birefringence_at_589_nm": 0.0, "abbe_number": null, "onset_of_direct_absorption_at_1_per_μm_eV": 3.09, "onset_above_band_gap_eV": 1.06, "onset_of_direct_absorption_at_10_per_μm_eV": 3.35, "direct_absorption_at_589_nm_per_μm": 0, "efficiency_of_an_ideal_solar_cell_0.5_μm_thick_by_direct_absorption_percent": 2.4}, "structure": {"cell": {"a": 7.842, "b": 13.582, "c": 7.838, "beta": 109.48}, "sites": [["Sr", "2a", 0, 0, 0], ["Ca", "2d", 0, 0.5, 0.5], ["Ca", "4g", 0, 0.3328, 0], ["Ca", "4h", 0, 0.165, 0.5], ["Te", "4i", 0.2559, 0, 0.746], ["Te", "8j", 0.2447, 0.3297, 0.7456]], "relaxed_in": "r²SCAN+rVV10", "starting_structure": "a calculated one from the Alexandria database"}, "ground_state": {"method": "r²SCAN+rVV10", "program": "dft", "energy_above_hull_meV_per_atom": 6, "magnetic_order": "none"}, "notes_on_the_results": {"notes": ["Every transition is moved up by 0.38 eV, which without the coupling would make the least direct gap 3.04 eV, as in HSE06. The coupling narrows r²SCAN's least direct gap by 0.22 eV, to 2.44 eV, which the shift makes 2.82 eV. It narrows r²SCAN's band gap by 0.28 eV, and the same change turns the 2.31 eV in HSE06 into 2.03 eV.", "The polarisations' onsets lie close together: their spread, from where one reaches 1 per μm to where all do, is 0.01 eV.", "Up to 10 eV, the mean ε₂, smoothed, has a peak of 9.5 at 5.6 eV.", "The index rises by 0.1677 from 656 to 486 nm, for an Abbe number of 9.5, which doesn't count, since with phonons the crystal would absorb some of that light across its indirect gap.", "Sunlight (AM1.5G) offers 13.9 mA/cm² above the band gap of 2.03 eV, of which a film 500 nm thick on a mirror, with no reflection at its front, absorbs 1.5 by direct transitions. With only the radiative loss of a perfect absorber with that gap, a film's efficiency would be 2.4%. With so indirect a gap a real film also absorbs with a phonon's help, as silicon does, and could be far more efficient.", "Without the coupling, by the same functional and shift, absorption would reach 1 per μm at 3.28 eV, which is 0.97 eV above its band gap of 2.31 eV; the index at 589 nm would be 2.58; a film's efficiency would be 1.7%."]}, "run_times": {"this_property": ["r²SCAN single point (12 atoms, 3×3×3 k-mesh): 11 s on 4 vCPUs (AMD EPYC).", "r²SCAN single point (12 atoms, 5×5×5 k-mesh): 14 s on 16 vCPUs (AMD EPYC).", "r²SCAN single point with band energies, 2 runs (12 atoms, 3×3×3 k-mesh): 11 s (bands at 52 k-points) and 18 s (bands at 81 k-points) on 16 vCPUs (AMD EPYC).", "r²SCAN single point with band energies (12 atoms, 3×3×3 k-mesh, bands at 38 k-points): 24 s on 4 vCPUs (AMD EPYC).", "HSE06 single point with band energies (12 atoms, 3×3×3 k-mesh, bands at 5 k-points): 27 s on 16 vCPUs (AMD EPYC).", "r²SCAN+SOC single point with band energies (12 atoms, 3×3×3 k-mesh, with a search for the band edges over many further k-points): 16 s on 16 vCPUs (AMD EPYC).", "r²SCAN+SOC single point with independent-particle optics (12 atoms, 80 k-points, 640-point k-mesh for the optics, 196 empty bands): 25 min on 32 vCPUs (AMD EPYC).", "r²SCAN single point with independent-particle optics (12 atoms, 80 k-points, 640-point k-mesh for the optics, 98 empty bands): 2.5 min on 16 vCPUs (AMD EPYC).", "r²SCAN single point with independent-particle optics (12 atoms, 36 k-points, 98 empty bands): 10 min on 4 vCPUs (AMD EPYC).", "Together these used 15 vCPU-hours."]}}